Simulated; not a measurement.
{"formula": "C3H7ClN6", "space_group": "C2/m", "property": "relaxed structure and formation energy", "method": {"name": "r²SCAN+rVV10", "program": "dft", "known_error": "On molecular and organic crystals with hydrogen in our tests, none with a Hubbard U, it put 14 formation energies 0.1 eV per atom below their measured enthalpies, and made volumes 5% too small, on average. Its competing phases and elements may have used any of our builds. Put on one zero, their energies agreed within 0.13 meV per atom in nine of ten, but about one magnetic run in fifty ended in another state."}, "notes": ["The hull is built from a list of measured and predicted phases of these elements, in the same method. Most of those were relaxed by a learned potential and then loosely by DFT, which in a few left the potential's cell as it was.", "The formation energy leaves out zero-point energy, which matters with so much hydrogen, and in our tests those of compounds rich in N–H bonds lay 0.06 to 0.19 eV per atom below their measured enthalpies.", "The cohesive energy is relative to free atoms, and not to free molecules.", "The groups are judged by their atoms' distances, and leave out bonds to metals.", "A label such as C1 counts that element's sites, in the structure's order.", "The formation energy is relative to graphite, H₂ molecules, N₂ molecules and Cl₂ molecules.", "In a crystal of molecules, the gap in r²SCAN+rVV10 was typically 35 to 45% narrower than by G₀W₀ in our tests."], "values": {"formation_energy_eV_per_atom": -0.34, "energy_above_hull_meV_per_atom": 16, "cohesive_energy_eV_per_atom": 4.43, "band_gap_eV": 4.4, "gap_is_direct": false, "least_direct_gap_eV": 4.45, "density_g_per_cm3": 1.67, "volume_Å3_per_atom": 9.48, "magnetic_order": "none", "covalent_groups_of_non_metals_per_formula_unit": {"C3H7N6": 1}, "dimensions_of_bonding": 0, "is_polar": false, "nearest_neighbours_Å": {"H–N": 1.01, "C–N": 1.32, "H–Cl": 2.18}, "neighbours": {"C1, C2 and C3": "3 N at 1.32 to 1.37 Å", "H1, H3 and H7": "1 N at 1.01 to 1.02 Å, facing 1 Cl at 2.28 to 2.41 Å (N–H···Cl 143 to 164°)", "H2": "1 N at 1.03 Å, facing 1 Cl at 2.18 Å (N–H···Cl 153°)", "H4": "1 N at 1.01 Å, facing 1 Cl at 2.62 Å (N–H···Cl 126°)", "H5 and H6": "1 N at 1.02 to 1.03 Å, facing 1 N at 1.86 to 1.96 Å (N–H···N 174 to 176°)", "N1, N5 and N6": "2 H at 1.01 to 1.03 Å (116 to 118° apart) and 1 C at 1.32 to 1.33 Å", "N2": "1 H at 1.03 Å and 2 C at 1.36 and 1.37 Å (C–N–C 119°)", "N3 and N4": "2 C at 1.33 to 1.35 Å (116 to 117° apart)", "Cl1": "4 H (2 at 2.28 and 2 at 2.34 Å)", "Cl2": "2 H at 2.18 Å (94° apart)"}, "lowest_mixture_of_other_formulas": [{"formula": "C3H6N6", "space_group": "P2_1/c", "share_of_atoms": 0.441, "formation_energy_eV_per_atom": -0.23}, {"formula": "NH4Cl", "space_group": "P-43m", "share_of_atoms": 0.353, "formation_energy_eV_per_atom": -0.706, "structure_is_from": "the Materials Project"}, {"formula": "N2", "space_group": "P4_2/mnm", "share_of_atoms": 0.118, "formation_energy_eV_per_atom": -0.047, "structure_is_from": "the Materials Project"}, {"formula": "C", "share_of_atoms": 0.088}], "energy_above_that_mixture_meV_per_atom": 16}, "measured": ["Measured at an unlisted temperature: a = 12.295 Å, b = 17.044 Å, c = 8.529 Å and β = 131.72° (Zeitschrift für anorganische und allgemeine Chemie 629, 368, 2003; COD 1541776). The relaxed volume is 3.3% smaller. In the measured cell, the relaxed fractional coordinates put every atom but H within 0.06 Å of its measured place, and every H within 0.28 Å. A measured place of H is often rough, above all where it was found with X-rays, which hardly see H and put it too near the atom that it is bonded to.", "Measured: volume 9.81 Å³/atom (diffraction)."], "structure": {"cell": {"a": 12.207, "b": 17.001, "c": 8.387, "beta": 132.18}, "sites": [["C", "8j", 0.0214, 0.193, 0.2282], ["C", "8j", 0.0645, 0.3096, 0.7584], ["C", "8j", 0.1382, 0.3049, 0.263], ["H", "8j", 0.0727, 0.0867, 0.8114], ["H", "8j", 0.0644, 0.406, 0.3036], ["H", "8j", 0.0926, 0.0833, 0.2428], ["H", "8j", 0.1496, 0.4116, 0.7534], ["H", "8j", 0.1956, 0.1856, 0.7366], ["H", "8j", 0.232, 0.3252, 0.763], ["H", "8j", 0.2324, 0.4033, 0.2598], ["N", "8j", 0.0084, 0.1154, 0.207], ["N", "8j", 0.0412, 0.3477, 0.2582], ["N", "8j", 0.0771, 0.2319, 0.7765], ["N", "8j", 0.1308, 0.227, 0.2495], ["N", "8j", 0.1526, 0.352, 0.7537], ["N", "8j", 0.2392, 0.3439, 0.2807], ["Cl", "4i", 0.2612, 0, 0.9224], ["Cl", "4i", 0.3074, 0, 0.4601]], "relaxed_in": "r²SCAN+rVV10", "before_relaxation": {"source": "a measured one from the Crystallography Open Database", "space_group": "C2/m", "cell": {"a": 12.295, "b": 17.044, "c": 8.529, "beta": 131.72}, "sites": [["C", "8j", 0.0214, 0.194, 0.2309], ["C", "8j", 0.0648, 0.3097, 0.7564], ["C", "8j", 0.1352, 0.3059, 0.2624], ["H", "8j", 0.054, 0.0943, 0.801], ["H", "8j", 0.056, 0.3934, 0.294], ["H", "8j", 0.076, 0.0898, 0.238], ["H", "8j", 0.145, 0.4023, 0.746], ["H", "8j", 0.212, 0.1776, 0.731], ["H", "8j", 0.215, 0.3318, 0.761], ["H", "8j", 0.226, 0.3926, 0.262], ["N", "8j", 0.0103, 0.1163, 0.2128], ["N", "8j", 0.04, 0.3478, 0.2602], ["N", "8j", 0.0774, 0.2319, 0.7741], ["N", "8j", 0.129, 0.2277, 0.2493], ["N", "8j", 0.1527, 0.3521, 0.7527], ["N", "8j", 0.2336, 0.3449, 0.2766], ["Cl", "4i", 0.2588, 0, 0.9226], ["Cl", "4i", 0.3084, 0, 0.4649]]}}, "notes_on_the_results": {"notes": ["DFT reaches this structure both by itself and after a learned potential has taken the relaxation's first steps. No distortion of lower symmetry was looked for, except any that an order of spins or orbitals brings, so the crystal may be unstable against one.", "Through its 3 N, each C shares corners with 2 C (C–N–C 116 to 119°). That count leaves out Cl.", "The strongest bonds, judged by their lengths, form separate C₃H₇N₆ groups and single Cl atoms, and the shortest contact between those is H–N at 1.86 Å. That joins two of one kind of part, and not parts of different kinds. Between atoms other than H it is N–N at 2.89 Å.", "Learned potentials relaxed some other structures of this formula and put them higher, and DFT didn't calculate them. The nearest is in space group P2_1/c, and is estimated to lie about 190 meV per atom higher.", "The relaxed crystal is itself among the listed phases, one from the Materials Project, and the Materials Project or the COD lists a sample in its space group.", "No moments survive from a start with parallel spins.", "The band gap is indirect, from Γ to the zone-boundary point k = (0, 1, 0). The least direct gap lies at Γ. Here k is in the reciprocal axes of the conventional cell."]}, "run_times": {"relaxation_and_ground_state": ["The learned potential PET-MAD, first guess at the structure, which DFT may not use (68 atoms): 39 s on 4 vCPUs (AMD EPYC).", "r²SCAN+rVV10 single point, 2 runs (68 atoms, 16 k-points, spin-polarised): 13 to 30 s each on 16 vCPUs.", "r²SCAN+rVV10 relaxation, 4 runs (68 atoms): from 12 s (12 k-points, 6 steps) to 31 s (72 k-points, 2 steps) on 16 vCPUs, summing to 85 s.", "r²SCAN+rVV10 single point with band energies, 2 runs (68 atoms, 16 k-points): 13 s (bands at 25 k-points) and 23 s (bands at 60 k-points) on 16 vCPUs.", "Together these used 46 vCPU-minutes."]}}